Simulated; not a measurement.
{"material": "amorphous As₅₀Se₃₄Te₁₆", "nominal_atomic_percent": {"As": 50.0, "Se": 34.0, "Te": 16.0}, "how_its_cells_were_made": "A learned potential (a NEP) cooled 6 melts of about 100 atoms (starting temperature 1200 K) at 0.7 K/ps, under 0.3 GPa, and another, PET-MAD, annealed them. VASP, in r²SCAN+rVV10 without spin, then relaxed each glass's atoms and volume at 0 K. The melts were cooled under a load, which was chosen to bring six trial glasses near their measured densities. So fast a quench leaves more disorder than a real glass has, and the composition may really crystallise or unmix.", "cells": 6, "density": {"method": "The volume that VASP's r²SCAN+rVV10 gave after the learned potential's quench.", "known_error": "It was about 4% under the measured density in 32 chalcogenide glasses and films.", "g_per_cm3": 4.76}, "thermal_conductivity": {"method": "Calculated by the harmonic theory of Allen and Feldman, in r²SCAN+rVV10 without spin, by our plane-wave PAW DFT code. That relaxed each cell's atoms again at its volume, to 0.003 eV/Å, and found its force constants by perturbation theory, at 300 eV and Γ. They were interpolated to 4×4×4 wavevectors, with the long-ranged forces of the Born charges. A mode's diffusivity sums its couplings to the others by the heat flux, and we gave that sum's delta function a Gaussian's standard deviation of 0.36 to 0.38 meV, which is four spacings of the lower half of the modes. The modes have Bose–Einstein statistics, and the structure is frozen at every temperature. Anharmonicity, the long free paths of sound waves, any electrons' heat and a film's interfaces are left out.", "known_error": "It usually reads low, and it failed its check on changes. For about 35 chalcogenide glasses and films at room temperature, it gave a median of about 0.75 of the measured value, and 0.6 to 1.15 for eight in ten. Most bulk selenides read about 0.7, as did Ge₂Sb₂Te₅, the best-measured film, while one laboratory's films and two Te-rich glasses mostly read high. It followed the changes among bulk Ge–Ga–Se glasses, but among like tellurides it did worse than assuming none. Other temperatures are unchecked, and many such glasses soften or crystallise below 600 K.", "numerical_tests": "In tests on about ten chalcogenide cells, another k-point moved the value at 300 K by up to 4%, and the recommended 500 eV by about 1% at most. Leaving out the Born charges' forces lowered it by 2 to 6%. VASP's force constants, with our own sum, gave 7% more in one cell. Twice the atoms moved GeSe₂'s by −1 ± 3%.", "cautions": ["Some of these results are doubtful; see the notes after them."], "at_300_k_w_per_m_k": 0.142, "its_standard_error_over_the_cells": 0.003, "by_cell_at_300_k_w_per_m_k": {"1": 0.147, "2": 0.152, "3": 0.146, "4": 0.134, "5": 0.143, "6": 0.134}, "thermal_diffusivity_at_300_k_mm2_per_s": 0.106, "by_temperature_w_per_m_k": {"100 K": 0.13, "150 K": 0.137, "200 K": 0.14, "250 K": 0.142, "300 K": 0.142, "400 K": 0.143, "500 K": 0.144, "600 K": 0.144}, "notes_on_the_results": {"cautions": ["In cells 4 and 5, some interpolated modes away from Γ are imaginary, and are left out."]}}, "minimum_thermal_conductivity": {"method": "Cahill and Pohl's formula, for comparison, with the speeds of sound from Voigt's averages of VASP's r²SCAN+rVV10 elastic constants. For those a learned potential proposed how the ions follow a strain.", "known_error": "It reads high. For about 35 chalcogenides, the value at 300 K was a median 1.3 times the measured one, and 1.1 to 2.1 for eight in ten. Such cells' Young's moduli average about 14% under the measured ones, so the speeds are probably a little low.", "longitudinal_and_transverse_speeds_km_per_s": [2.23, 1.17], "at_300_k_w_per_m_k": 0.26, "at_high_temperature_w_per_m_k": 0.27}, "thermodynamics": {"method": "Our harmonic sums over the same r²SCAN+rVV10 modes of our DFT code, at constant volume.", "known_error": "They weren't checked against measurements. They leave out anharmonicity, expansion, the glass transition and the configurational entropy.", "heat_capacity_j_per_g_k": {"100 K": 0.211, "150 K": 0.248, "200 K": 0.266, "250 K": 0.276, "300 K": 0.281, "400 K": 0.287, "500 K": 0.289, "600 K": 0.291}, "vibrational_entropy_at_300_k_j_per_k_and_mole_of_atoms": 42.5, "zero_point_energy_mev_per_atom": 25.1}, "vibrations": {"method": "Our sums over the same harmonic r²SCAN+rVV10 modes and Allen–Feldman diffusivities of our DFT code, with the cells pooled. A participation ratio is 1 where all atoms share a mode's energy equally.", "known_error": "They weren't checked against measurements. In four cells of various glasses, VASP's wavenumbers agreed within about 5 cm⁻¹ (root mean square). So small a cell describes the lowest band poorly, and overstates a localised mode's participation ratio.", "columns": ["per cent of the modes", "their mean diffusivity in mm²/s", "per cent of the conductivity at 300 K", "their mean participation ratio at Γ", "per cent of the infrared intensity at Γ, by the Born charges of every cell"], "by_wavenumber_per_cm": {"0 to 20": [2.8, 0.429, 11.7, 0.38, 0.2], "20 to 40": [9.7, 0.27, 25.9, 0.45, 1.5], "40 to 60": [11.6, 0.193, 22.0, 0.44, 2.6], "60 to 80": [11.0, 0.146, 15.7, 0.43, 3.8], "80 to 100": [9.7, 0.107, 10.1, 0.41, 3.7], "100 to 120": [8.0, 0.065, 5.1, 0.33, 3.9], "120 to 140": [4.6, 0.028, 1.2, 0.19, 2.8], "140 to 160": [1.8, 0.013, 0.2, 0.07, 4.3], "160 to 180": [2.0, 0.015, 0.3, 0.06, 7.1], "180 to 200": [6.0, 0.02, 1.1, 0.09, 15.9], "200 to 220": [9.1, 0.028, 2.3, 0.18, 20.9], "220 to 240": [10.6, 0.027, 2.5, 0.17, 19.8], "240 to 260": [8.8, 0.021, 1.6, 0.17, 9.7], "260 to 280": [4.2, 0.012, 0.4, 0.1, 3.8], "280 to 300": [0.1, 0.0, 0.0, 0.04, 0.1]}}, "dielectric_response": {"method": "Perturbation theory in r²SCAN+rVV10 by our DFT code, on one shifted k-point, with the ions' part from the harmonic modes at Γ. One soft mode can dominate that part in a cell, so these are medians over every cell.", "known_error": "These weren't checked against measurements, and defect levels in a quenched cell's gap can inflate them. In 99 chalcogenide cells the electronic constant was a median 6% above that of a method in VASP, and the static one 9%. In cells 1, 2, 3, 4 and 5, the program warned that the k-points may be too few for this response.", "electronic_dielectric_constant": 10.8, "static_dielectric_constant": 15.1, "mean_born_charges_e": {"As": 1.01, "Se": -1.26, "Te": -0.53}}, "run_times": ["r²SCAN+rVV10 relaxation, perturbation theory with a field and Allen–Feldman sums in our DFT code, 6 runs (100 atoms): 779 to 1,385 s each on 16 vCPUs (AMD EPYC)."]}